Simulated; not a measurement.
{"series": "Fluorite oxides with 2 Er on cation sites and 1 anion vacancy, in a cell of 32 formula units, as a (111) film at 0% strain", "what_changes": "the host", "about": "These values are gathered from the members' own records, and the series may have further members that aren't given here. A pair of members is compared in the methods that have both. The methods disagree on it if two put it in opposite orders, each by more than any stated margin, and it's otherwise too close to tell if one is within that margin. Signs are counted likewise. A percentage is null where the mean size is within the margin. Agreement between methods doesn't show that they're right.", "quantities": [{"quantity": "the monoclinic (P2₁/c) phase's energy over that of the polar phase in the film's named orientation, in meV per formula unit", "methods_and_checks": ["DFT, from structures that the learned potential PET-MAD proposed. Each semilocal functional has its own relaxations, and any other method is a single point on those of r²SCAN+rVV10. A film is a bulk cell, strained from its own composition's stress-free polar phase. This phase takes its lowest orientation on that plane in r²SCAN+rVV10, while the polar one that it's set against isn't turned. The other methods mostly keep that orientation, which needn't be their lowest. The nearest checks against measurements follow, for r²SCAN+rVV10. The tetragonal phase's energy over the monoclinic's at 0 K, against the heats of that change in hot HfO2 and ZrO2: 28% too high on 2 values (mark 30%); the change is 98% off. This missed our marks. Whether the dopants with which one lab found a high remanent polarisation (Y, La, Sr, Ba, Nd, Sm and Er) favour polar over monoclinic HfO2, at 6.25%, more than those with a low one (Al, Ga, In, Mg, Co and Ni): 42 of 42 pairs go the right way. This met our marks. The order within either group wasn't tested. Which way HfO2's phases move with more Y, Sr, Ba, Mg or Ce, against experiment: 5 of 6 go the right way. This met our marks. The wrong one is Mg's."], "members": [{"member": "Hf0.5Zr0.5O2", "note": "Its own record lists a doubt. The cell that is listed as the monoclinic phase is strongly distorted, and lies 41% of the way to the tetragonal phase. In LDA, the monoclinic phase relaxed to a structure nearer to the tetragonal phase.", "r²SCAN": 26.7, "PBEsol": 34.9, "HSE06": 15.2}, {"member": "HfO2", "note": "Its own record lists a doubt. The cell that is listed as the monoclinic phase is strongly distorted, and lies 33% of the way to the tetragonal phase.", "r²SCAN": 23.4, "PBEsol": 33.1, "LDA": 53.0, "HSE06": 8.5}, {"member": "ZrO2", "r²SCAN+rVV10": 68.2, "r²SCAN": 67.9, "PBEsol": 61.6, "LDA": 67.0, "HSE06": 73.7}]}, {"quantity": "the tetragonal (P4₂/nmc) phase's energy over that of the polar phase in the film's named orientation, in meV per formula unit", "methods_and_checks": ["DFT, from structures that the learned potential PET-MAD proposed. Each semilocal functional has its own relaxations, and any other method is a single point on those of r²SCAN+rVV10. A film is a bulk cell, strained from its own composition's stress-free polar phase. This phase takes its lowest orientation on that plane in r²SCAN+rVV10, while the polar one that it's set against isn't turned. The other methods mostly keep that orientation, which needn't be their lowest. The nearest checks against measurements follow, for r²SCAN+rVV10. The tetragonal phase's energy over the monoclinic's at 0 K, against the heats of that change in hot HfO2 and ZrO2: 28% too high on 2 values (mark 30%); the change is 98% off. This missed our marks. Whether the dopants with which one lab found a high remanent polarisation (Y, La, Sr, Ba, Nd, Sm and Er) favour polar over monoclinic HfO2, at 6.25%, more than those with a low one (Al, Ga, In, Mg, Co and Ni): 42 of 42 pairs go the right way. This met our marks. The order within either group wasn't tested. Which way HfO2's phases move with more Y, Sr, Ba, Mg or Ce, against experiment: 5 of 6 go the right way. This met our marks. The wrong one is Mg's."], "members": [{"member": "Hf0.5Zr0.5O2", "r²SCAN+rVV10": 21.9, "r²SCAN": 26.9, "PBEsol": 20.9, "LDA": 6.2, "HSE06": 24.9}, {"member": "HfO2", "note": "Its own record lists a doubt. The cell that is listed as tetragonal is so only on average. It has distorted with the cell's own period, and only 53% of the Hf and Zr that could have eight bonds keep them. An undistorted tetragonal phase would lie higher.", "r²SCAN+rVV10": 39.9, "r²SCAN": 42.5, "PBEsol": 36.2, "LDA": 29.0, "HSE06": 36.9}, {"member": "ZrO2", "r²SCAN+rVV10": 0.0, "r²SCAN": 6.1, "PBEsol": 0.8, "LDA": -17.6, "HSE06": 7.0}], "agreement": {"margin": 2.0, "all methods": {"on_each_member's_sign": {"agree": 2, "disagree": 1}, "on_each_pair's_order": {"agree": 3, "disagree": 0}}, "r²SCAN against r²SCAN+rVV10": {"on_each_member's_sign": {"agree": 2, "disagree": 0, "too_close_to_tell": 1}, "on_each_pair's_order": {"agree": 3, "disagree": 0}, "mean_difference": 4.57, "mean_absolute_difference_as_percent_of_the_mean_size": 22.2, "mean_absolute_difference_in_changes_between_members_as_percent_of_their_mean_size": 8.8}, "PBEsol against r²SCAN+rVV10": {"on_each_member's_sign": {"agree": 2, "disagree": 0, "too_close_to_tell": 1}, "on_each_pair's_order": {"agree": 3, "disagree": 0}, "mean_difference": -1.3, "mean_absolute_difference_as_percent_of_the_mean_size": 8.9, "mean_absolute_difference_in_changes_between_members_as_percent_of_their_mean_size": 11.3}, "LDA against r²SCAN+rVV10": {"on_each_member's_sign": {"agree": 2, "disagree": 0, "too_close_to_tell": 1}, "on_each_pair's_order": {"agree": 3, "disagree": 0}, "mean_difference": -14.7, "mean_absolute_difference_as_percent_of_the_mean_size": 71.5, "mean_absolute_difference_in_changes_between_members_as_percent_of_their_mean_size": 16.8}, "HSE06 against r²SCAN+rVV10": {"on_each_member's_sign": {"agree": 2, "disagree": 0, "too_close_to_tell": 1}, "on_each_pair's_order": {"agree": 3, "disagree": 0}, "mean_difference": 2.33, "mean_absolute_difference_as_percent_of_the_mean_size": 21.0, "mean_absolute_difference_in_changes_between_members_as_percent_of_their_mean_size": 25.1}}}, {"quantity": "the best-oriented polar phase's energy over that of the polar phase in the film's named orientation, in meV per formula unit", "methods_and_checks": ["DFT, from structures that the learned potential PET-MAD proposed. Each semilocal functional has its own relaxations, and any other method is a single point on those of r²SCAN+rVV10. A film is a bulk cell, strained from its own composition's stress-free polar phase. This phase takes its lowest orientation on that plane in r²SCAN+rVV10, while the polar one that it's set against isn't turned. The other methods mostly keep that orientation, which needn't be their lowest. The nearest checks against measurements follow, for r²SCAN+rVV10. The tetragonal phase's energy over the monoclinic's at 0 K, against the heats of that change in hot HfO2 and ZrO2: 28% too high on 2 values (mark 30%); the change is 98% off. This missed our marks. Whether the dopants with which one lab found a high remanent polarisation (Y, La, Sr, Ba, Nd, Sm and Er) favour polar over monoclinic HfO2, at 6.25%, more than those with a low one (Al, Ga, In, Mg, Co and Ni): 42 of 42 pairs go the right way. This met our marks. The order within either group wasn't tested. Which way HfO2's phases move with more Y, Sr, Ba, Mg or Ce, against experiment: 5 of 6 go the right way. This met our marks. The wrong one is Mg's."], "members": [{"member": "Hf0.5Zr0.5O2", "r²SCAN+rVV10": 0.0, "r²SCAN": 0.0, "PBEsol": 0.0, "LDA": 0.0, "HSE06": 0.0}, {"member": "HfO2", "r²SCAN+rVV10": 0.0, "r²SCAN": 0.0, "PBEsol": 0.0, "LDA": 0.0, "HSE06": 0.0}, {"member": "ZrO2", "r²SCAN+rVV10": 0.0, "r²SCAN": 0.0, "PBEsol": 0.0, "LDA": 0.0, "HSE06": 0.0}], "agreement": {"margin": 2.0, "all methods": {"on_each_member's_sign": {"agree": 0, "disagree": 0, "too_close_to_tell": 3}, "on_each_pair's_order": {"agree": 0, "disagree": 0, "too_close_to_tell": 3}}, "r²SCAN against r²SCAN+rVV10": {"on_each_member's_sign": {"agree": 0, "disagree": 0, "too_close_to_tell": 3}, "on_each_pair's_order": {"agree": 0, "disagree": 0, "too_close_to_tell": 3}, "mean_difference": 0.0, "mean_absolute_difference_as_percent_of_the_mean_size": null, "mean_absolute_difference_in_changes_between_members_as_percent_of_their_mean_size": null}, "PBEsol against r²SCAN+rVV10": {"on_each_member's_sign": {"agree": 0, "disagree": 0, "too_close_to_tell": 3}, "on_each_pair's_order": {"agree": 0, "disagree": 0, "too_close_to_tell": 3}, "mean_difference": 0.0, "mean_absolute_difference_as_percent_of_the_mean_size": null, "mean_absolute_difference_in_changes_between_members_as_percent_of_their_mean_size": null}, "LDA against r²SCAN+rVV10": {"on_each_member's_sign": {"agree": 0, "disagree": 0, "too_close_to_tell": 3}, "on_each_pair's_order": {"agree": 0, "disagree": 0, "too_close_to_tell": 3}, "mean_difference": 0.0, "mean_absolute_difference_as_percent_of_the_mean_size": null, "mean_absolute_difference_in_changes_between_members_as_percent_of_their_mean_size": null}, "HSE06 against r²SCAN+rVV10": {"on_each_member's_sign": {"agree": 0, "disagree": 0, "too_close_to_tell": 3}, "on_each_pair's_order": {"agree": 0, "disagree": 0, "too_close_to_tell": 3}, "mean_difference": 0.0, "mean_absolute_difference_as_percent_of_the_mean_size": null, "mean_absolute_difference_in_changes_between_members_as_percent_of_their_mean_size": null}}}, {"quantity": "the polar phase's gap, in eV", "methods_and_checks": ["DFT, from structures that the learned potential PET-MAD proposed. Each semilocal functional has its own relaxations, and any other method is a single point on those of r²SCAN+rVV10. A film is a bulk cell, strained from its own composition's stress-free polar phase. The gap counts a defect's level. The nearest checks against measurements follow. The HSE06 gap, against a film of Hf0.5Zr0.5O2: 6% too high on 1 value (mark 10%). This met our marks."], "members": [{"member": "Hf0.5Zr0.5O2", "r²SCAN+rVV10": 3.78, "r²SCAN": 3.86, "PBEsol": 3.39, "LDA": 3.35, "HSE06": 4.89}, {"member": "HfO2", "r²SCAN+rVV10": 3.81, "r²SCAN": 3.9, "PBEsol": 3.41, "LDA": 3.37, "HSE06": 4.93}, {"member": "ZrO2", "r²SCAN+rVV10": 3.72, "r²SCAN": 3.8, "PBEsol": 3.33, "LDA": 3.31, "HSE06": 4.83}], "agreement": {"margin": 0.03, "all methods": {"on_each_member's_sign": {"agree": 3, "disagree": 0}, "on_each_pair's_order": {"agree": 2, "disagree": 0, "too_close_to_tell": 1}}, "r²SCAN against r²SCAN+rVV10": {"on_each_member's_sign": {"agree": 3, "disagree": 0}, "on_each_pair's_order": {"agree": 2, "disagree": 0, "too_close_to_tell": 1}, "mean_difference": 0.0833, "mean_absolute_difference_as_percent_of_the_mean_size": 2.2, "mean_absolute_difference_in_changes_between_members_as_percent_of_their_mean_size": 11.1}, "PBEsol against r²SCAN+rVV10": {"on_each_member's_sign": {"agree": 3, "disagree": 0}, "on_each_pair's_order": {"agree": 2, "disagree": 0, "too_close_to_tell": 1}, "mean_difference": -0.393, "mean_absolute_difference_as_percent_of_the_mean_size": 10.4, "mean_absolute_difference_in_changes_between_members_as_percent_of_their_mean_size": 11.1}, "LDA against r²SCAN+rVV10": {"on_each_member's_sign": {"agree": 3, "disagree": 0}, "on_each_pair's_order": {"agree": 2, "disagree": 0, "too_close_to_tell": 1}, "mean_difference": -0.427, "mean_absolute_difference_as_percent_of_the_mean_size": 11.3, "mean_absolute_difference_in_changes_between_members_as_percent_of_their_mean_size": 33.3}, "HSE06 against r²SCAN+rVV10": {"on_each_member's_sign": {"agree": 3, "disagree": 0}, "on_each_pair's_order": {"agree": 2, "disagree": 0, "too_close_to_tell": 1}, "mean_difference": 1.11, "mean_absolute_difference_as_percent_of_the_mean_size": 29.5, "mean_absolute_difference_in_changes_between_members_as_percent_of_their_mean_size": 11.1}}}, {"quantity": "the barrier to uniform reversal by the tetragonal structure, in meV per formula unit", "methods_and_checks": ["DFT, from structures that the learned potential PET-MAD proposed. Each semilocal functional has its own relaxations, and any other method is a single point on those of r²SCAN+rVV10. A film is a bulk cell, strained from its own composition's stress-free polar phase. A barrier is its top over the starting state, so it leaves out the larger climb from any lower structure on the way. Barriers have no measured values. The nearest checks against measurements follow, for r²SCAN+rVV10. The steepest slope of a uniform reversal's energy against its polarisation, on the route where it's least, against the coercive fields along c of (111) HfO2 films with Ce, Y or Zr: 7.7 times as large on 5 values (mark 50%). This missed our marks. Films switch by nuclei and moving walls."], "members": [{"member": "Hf0.5Zr0.5O2", "r²SCAN+rVV10": 48.1, "r²SCAN": 48.0, "PBEsol": 45.9, "LDA": 42.3, "HSE06": 47.1}, {"member": "HfO2", "r²SCAN+rVV10": 68.7, "r²SCAN": 69.0, "PBEsol": 63.8, "LDA": 60.8, "HSE06": 65.1}, {"member": "ZrO2", "r²SCAN+rVV10": 31.8, "r²SCAN": 31.5, "PBEsol": 31.5, "LDA": 27.8, "HSE06": 31.8}], "agreement": {"margin": 2.0, "all methods": {"on_each_member's_sign": {"agree": 3, "disagree": 0}, "on_each_pair's_order": {"agree": 3, "disagree": 0}}, "r²SCAN against r²SCAN+rVV10": {"on_each_member's_sign": {"agree": 3, "disagree": 0}, "on_each_pair's_order": {"agree": 3, "disagree": 0}, "mean_difference": -0.0333, "mean_absolute_difference_as_percent_of_the_mean_size": 0.5, "mean_absolute_difference_in_changes_between_members_as_percent_of_their_mean_size": 1.6}, "PBEsol against r²SCAN+rVV10": {"on_each_member's_sign": {"agree": 3, "disagree": 0}, "on_each_pair's_order": {"agree": 3, "disagree": 0}, "mean_difference": -2.47, "mean_absolute_difference_as_percent_of_the_mean_size": 5.0, "mean_absolute_difference_in_changes_between_members_as_percent_of_their_mean_size": 12.5}, "LDA against r²SCAN+rVV10": {"on_each_member's_sign": {"agree": 3, "disagree": 0}, "on_each_pair's_order": {"agree": 3, "disagree": 0}, "mean_difference": -5.9, "mean_absolute_difference_as_percent_of_the_mean_size": 11.9, "mean_absolute_difference_in_changes_between_members_as_percent_of_their_mean_size": 10.6}, "HSE06 against r²SCAN+rVV10": {"on_each_member's_sign": {"agree": 3, "disagree": 0}, "on_each_pair's_order": {"agree": 3, "disagree": 0}, "mean_difference": -1.53, "mean_absolute_difference_as_percent_of_the_mean_size": 3.1, "mean_absolute_difference_in_changes_between_members_as_percent_of_their_mean_size": 9.8}}}, {"quantity": "the barrier to uniform reversal across the cation planes, in meV per formula unit", "methods_and_checks": ["DFT, from structures that the learned potential PET-MAD proposed. Each semilocal functional has its own relaxations, and any other method is a single point on those of r²SCAN+rVV10. A film is a bulk cell, strained from its own composition's stress-free polar phase. A barrier is its top over the starting state, so it leaves out the larger climb from any lower structure on the way. Barriers have no measured values. The nearest checks against measurements follow, for r²SCAN+rVV10. The steepest slope of a uniform reversal's energy against its polarisation, on the route where it's least, against the coercive fields along c of (111) HfO2 films with Ce, Y or Zr: 7.7 times as large on 5 values (mark 50%). This missed our marks. Films switch by nuclei and moving walls."], "members": [{"member": "Hf0.5Zr0.5O2", "r²SCAN+rVV10": 149.3, "r²SCAN": 160.2, "PBEsol": 150.8, "LDA": 150.3, "HSE06": 177.0}, {"member": "HfO2", "r²SCAN+rVV10": 165.8, "r²SCAN": 177.1, "PBEsol": 165.9, "LDA": 164.9, "HSE06": 191.7}, {"member": "ZrO2", "r²SCAN+rVV10": 135.3, "r²SCAN": 146.3, "PBEsol": 138.1, "LDA": 137.9, "HSE06": 165.4}], "agreement": {"margin": 2.0, "all methods": {"on_each_member's_sign": {"agree": 3, "disagree": 0}, "on_each_pair's_order": {"agree": 3, "disagree": 0}}, "r²SCAN against r²SCAN+rVV10": {"on_each_member's_sign": {"agree": 3, "disagree": 0}, "on_each_pair's_order": {"agree": 3, "disagree": 0}, "mean_difference": 11.1, "mean_absolute_difference_as_percent_of_the_mean_size": 7.4, "mean_absolute_difference_in_changes_between_members_as_percent_of_their_mean_size": 1.3}, "PBEsol against r²SCAN+rVV10": {"on_each_member's_sign": {"agree": 3, "disagree": 0}, "on_each_pair's_order": {"agree": 3, "disagree": 0}, "mean_difference": 1.47, "mean_absolute_difference_as_percent_of_the_mean_size": 1.0, "mean_absolute_difference_in_changes_between_members_as_percent_of_their_mean_size": 8.9}, "LDA against r²SCAN+rVV10": {"on_each_member's_sign": {"agree": 3, "disagree": 0}, "on_each_pair's_order": {"agree": 3, "disagree": 0}, "mean_difference": 0.9, "mean_absolute_difference_as_percent_of_the_mean_size": 1.0, "mean_absolute_difference_in_changes_between_members_as_percent_of_their_mean_size": 11.5}, "HSE06 against r²SCAN+rVV10": {"on_each_member's_sign": {"agree": 3, "disagree": 0}, "on_each_pair's_order": {"agree": 3, "disagree": 0}, "mean_difference": 27.9, "mean_absolute_difference_as_percent_of_the_mean_size": 18.6, "mean_absolute_difference_in_changes_between_members_as_percent_of_their_mean_size": 13.8}}}, {"quantity": "the barrier on the lowest free path found, in meV per formula unit", "methods_and_checks": ["DFT, from structures that the learned potential PET-MAD proposed. Each semilocal functional has its own relaxations, and any other method is a single point on those of r²SCAN+rVV10. A film is a bulk cell, strained from its own composition's stress-free polar phase. A barrier is its top over the starting state, so it leaves out the larger climb from any lower structure on the way. On a free path the rows of atoms needn't reverse in step, so its barrier depends on the cell's size. The main method is r²SCAN+rVV10. The other methods have only the saddle that is highest in the main one. Barriers have no measured values. The nearest checks against measurements follow, for r²SCAN+rVV10. The steepest slope of a uniform reversal's energy against its polarisation, on the route where it's least, against the coercive fields along c of (111) HfO2 films with Ce, Y or Zr: 7.7 times as large on 5 values (mark 50%). This missed our marks. Films switch by nuclei and moving walls."], "members": [{"member": "Hf0.5Zr0.5O2", "r²SCAN+rVV10": 42.5, "r²SCAN": 42.6, "PBEsol": 40.1, "LDA": 36.2, "HSE06": 41.4}, {"member": "HfO2", "r²SCAN+rVV10": 51.9, "r²SCAN": 45.8, "PBEsol": 45.1, "LDA": 51.0, "HSE06": 44.3}, {"member": "ZrO2", "r²SCAN+rVV10": 28.3, "r²SCAN": 28.3, "PBEsol": 27.9, "LDA": 23.8, "HSE06": 28.3}], "agreement": {"margin": 2.0, "all methods": {"on_each_member's_sign": {"agree": 3, "disagree": 0}, "on_each_pair's_order": {"agree": 3, "disagree": 0}}, "r²SCAN against r²SCAN+rVV10": {"on_each_member's_sign": {"agree": 3, "disagree": 0}, "on_each_pair's_order": {"agree": 3, "disagree": 0}, "mean_difference": -2.0, "mean_absolute_difference_as_percent_of_the_mean_size": 5.1, "mean_absolute_difference_in_changes_between_members_as_percent_of_their_mean_size": 26.3}, "PBEsol against r²SCAN+rVV10": {"on_each_member's_sign": {"agree": 3, "disagree": 0}, "on_each_pair's_order": {"agree": 3, "disagree": 0}, "mean_difference": -3.2, "mean_absolute_difference_as_percent_of_the_mean_size": 7.8, "mean_absolute_difference_in_changes_between_members_as_percent_of_their_mean_size": 27.1}, "LDA against r²SCAN+rVV10": {"on_each_member's_sign": {"agree": 3, "disagree": 0}, "on_each_pair's_order": {"agree": 3, "disagree": 0}, "mean_difference": -3.9, "mean_absolute_difference_as_percent_of_the_mean_size": 9.5, "mean_absolute_difference_in_changes_between_members_as_percent_of_their_mean_size": 22.9}, "HSE06 against r²SCAN+rVV10": {"on_each_member's_sign": {"agree": 3, "disagree": 0}, "on_each_pair's_order": {"agree": 3, "disagree": 0}, "mean_difference": -2.9, "mean_absolute_difference_as_percent_of_the_mean_size": 7.1, "mean_absolute_difference_in_changes_between_members_as_percent_of_their_mean_size": 32.2}}}, {"quantity": "the polarisation that reverses by the tetragonal structure, in μC/cm²", "methods_and_checks": ["DFT, from structures that the learned potential PET-MAD proposed. Each semilocal functional has its own relaxations, and any other method is a single point on those of r²SCAN+rVV10. A film is a bulk cell, strained from its own composition's stress-free polar phase. The nearest checks against measurements follow, for r²SCAN+rVV10. The polarisation by the tetragonal route, against spontaneous ones inferred from Y-doped HfO2 films: 12% off on 3 values (mark 20%). This met our marks. That polarisation, against √3 times the remanent one of (111) HfO2 films with Ce, Y or Zr: 2.1 times as large on 5 values (mark 20%); the changes are 46% off; 2 of 2 go the right way. This missed our marks. A remanent value counts only the part of a film that is polar and switches."], "members": [{"member": "Hf0.5Zr0.5O2", "r²SCAN+rVV10": 49.0, "r²SCAN": 47.4, "PBEsol": 49.7, "LDA": 51.6}, {"member": "HfO2", "r²SCAN+rVV10": 49.4, "r²SCAN": 47.7, "PBEsol": 49.8, "LDA": 52.0}, {"member": "ZrO2", "r²SCAN+rVV10": 48.3, "r²SCAN": 46.6, "PBEsol": 49.1, "LDA": 50.7}], "agreement": {"margin": 0.3, "all methods": {"on_each_member's_sign": {"agree": 3, "disagree": 0}, "on_each_pair's_order": {"agree": 2, "disagree": 0, "too_close_to_tell": 1}}, "r²SCAN against r²SCAN+rVV10": {"on_each_member's_sign": {"agree": 3, "disagree": 0}, "on_each_pair's_order": {"agree": 2, "disagree": 0, "too_close_to_tell": 1}, "mean_difference": -1.67, "mean_absolute_difference_as_percent_of_the_mean_size": 3.4, "mean_absolute_difference_in_changes_between_members_as_percent_of_their_mean_size": 9.1}, "PBEsol against r²SCAN+rVV10": {"on_each_member's_sign": {"agree": 3, "disagree": 0}, "on_each_pair's_order": {"agree": 2, "disagree": 0, "too_close_to_tell": 1}, "mean_difference": 0.633, "mean_absolute_difference_as_percent_of_the_mean_size": 1.3, "mean_absolute_difference_in_changes_between_members_as_percent_of_their_mean_size": 36.4}, "LDA against r²SCAN+rVV10": {"on_each_member's_sign": {"agree": 3, "disagree": 0}, "on_each_pair's_order": {"agree": 3, "disagree": 0}, "mean_difference": 2.53, "mean_absolute_difference_as_percent_of_the_mean_size": 5.2, "mean_absolute_difference_in_changes_between_members_as_percent_of_their_mean_size": 18.2}}}, {"quantity": "the polarisation that reverses across the cation planes, in μC/cm²", "methods_and_checks": ["DFT, from structures that the learned potential PET-MAD proposed. Each semilocal functional has its own relaxations, and any other method is a single point on those of r²SCAN+rVV10. A film is a bulk cell, strained from its own composition's stress-free polar phase. The nearest checks against measurements follow, for r²SCAN+rVV10. The polarisation by the tetragonal route, against spontaneous ones inferred from Y-doped HfO2 films: 12% off on 3 values (mark 20%). This met our marks. That polarisation, against √3 times the remanent one of (111) HfO2 films with Ce, Y or Zr: 2.1 times as large on 5 values (mark 20%); the changes are 46% off; 2 of 2 go the right way. This missed our marks. A remanent value counts only the part of a film that is polar and switches."], "members": [{"member": "Hf0.5Zr0.5O2", "r²SCAN+rVV10": 66.5, "r²SCAN": 67.6, "PBEsol": 66.3, "LDA": 66.3}, {"member": "HfO2", "r²SCAN+rVV10": 67.3, "r²SCAN": 68.4, "PBEsol": 67.0, "LDA": 66.9}, {"member": "ZrO2", "r²SCAN+rVV10": 66.4, "r²SCAN": 67.7, "PBEsol": 66.3, "LDA": 66.6}], "agreement": {"margin": 0.3, "all methods": {"on_each_member's_sign": {"agree": 3, "disagree": 0}, "on_each_pair's_order": {"agree": 1, "disagree": 0, "too_close_to_tell": 2}}, "r²SCAN against r²SCAN+rVV10": {"on_each_member's_sign": {"agree": 3, "disagree": 0}, "on_each_pair's_order": {"agree": 2, "disagree": 0, "too_close_to_tell": 1}, "mean_difference": 1.17, "mean_absolute_difference_as_percent_of_the_mean_size": 1.7, "mean_absolute_difference_in_changes_between_members_as_percent_of_their_mean_size": 22.2}, "PBEsol against r²SCAN+rVV10": {"on_each_member's_sign": {"agree": 3, "disagree": 0}, "on_each_pair's_order": {"agree": 2, "disagree": 0, "too_close_to_tell": 1}, "mean_difference": -0.2, "mean_absolute_difference_as_percent_of_the_mean_size": 0.3, "mean_absolute_difference_in_changes_between_members_as_percent_of_their_mean_size": 22.2}, "LDA against r²SCAN+rVV10": {"on_each_member's_sign": {"agree": 3, "disagree": 0}, "on_each_pair's_order": {"agree": 1, "disagree": 0, "too_close_to_tell": 2}, "mean_difference": -0.133, "mean_absolute_difference_as_percent_of_the_mean_size": 0.4, "mean_absolute_difference_in_changes_between_members_as_percent_of_their_mean_size": 66.7}}}]}